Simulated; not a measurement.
{"formula": "TiPd4Al3", "space_group": "R-3m", "property": "optical response and colour of a metal", "method": {"name": "r²SCAN", "program": "dft", "known_error": "In our tests on 21 metals, its reflectance near 633 nm missed the measured one by 4 percentage points in the median, but by 19 to 28 in copper, TiN and AuAl₂, and in an earlier test by 38 in VN."}, "notes": ["The spectrum is that of independent particles, without local fields or spin–orbit coupling. The free electrons' damping isn't calculated, but taken as 0.1 eV. The transitions between bands are smeared by 0.1 eV, and their lifetimes, which would smooth peaks and dips, are left out.", "A reflectance is a flat surface's at normal incidence, and the colour is that of its mirror reflection in daylight. They and ε are means over polarisations. The film is free-standing and has that mean ε, and the sunlight is AM1.5G. The sphere is far smaller than the wavelength, and a value for a range is a mean over photon energy. The dip is the lowest clear local minimum from 390 to 750 nm, and its place is only rough.", "The lowest plasmon is taken as the first energy at which ε₁ rises through zero with an ε₂ under 2, or under 5 if that zero is sharp. The strongest peak of energy loss can lie far higher. Over 8 eV ε₁ often grazes zero, so the plasmon can be many eV wide, and another zero could have counted. Its energy hasn't been tested against measurement."], "values": {"unscreened_plasma_energy_of_free_electrons_eV": 3.54, "least_unscreened_plasma_energy_over_polarisations_eV": 3.48, "polarisation_of_plasmon_and_onset": "none, as they are those of the mean ε", "lowest_plasmon_eV": 16.18, "interband_onset_eV": null, "reflectance_percent": {"450 nm": 45, "550 nm": 54, "633 nm": 61, "650 nm": 61}, "permittivity_at_633_nm": {"ε1": -7.3, "ε2": 19}, "dip_in_reflectance": {"wavelength_nm": 400, "reflectance_percent": 35}, "interband_ε2": {"0.5 eV": 88, "0.75 eV": 45, "1 eV": 31, "1.25 eV": 32, "1.5 eV": 23, "2 eV": 18, "3 eV": 8.1, "5 eV": 8.4}, "plasmonic_quality_−ε1/ε2_at_633_nm": 0.38, "colour_CIELAB": {"L*": 79, "a*": 3, "b*": 11, "C*": 11}, "sunlight_absorbed_by_an_opaque_piece_percent": 41, "daylight_through_a_10_nm_film_percent": 31, "width_of_hyperbolic_range_eV": 0.0, "absorption_of_a_small_sphere_in_water_um2_per_um3": {"400 to 700 nm": 21, "700 to 1350 nm": 5.3}, "mean_interband_ε2_from_800_to_2500_nm": 39}, "structure": {"cell": {"a": 4.361, "c": 21.278}, "sites": [["Ti", "3a", 0, 0, 0], ["Pd", "6c", 0, 0, 0.1259], ["Pd", "6c", 0, 0, 0.3741], ["Al", "3b", 0, 0, 0.5], ["Al", "6c", 0, 0, 0.2494]], "relaxed_in": "r²SCAN", "starting_structure": "a calculated one from the Alexandria database"}, "ground_state": {"method": "r²SCAN", "program": "dft", "energy_above_hull_meV_per_atom": 35, "magnetic_order": "none"}, "notes_on_the_results": {"notes": ["The free electrons' plasma energy is 3.54 eV (3.6 across c and 3.5 along c). The mean ε₁ first rises through zero at 2.90 eV, but with an ε₂ of 8.5 that is too damped to count as a plasmon. The lowest zero that is sharp, or has little loss, is the plasmon at 16.18 eV.", "Up to 8 eV, the mean ε₂ of the transitions between bands has a local peak of 12 at 4.0 eV. It is already over 1 at 0.3 eV, the lowest energy that is looked at, so no onset is given. A clear window, in which it stays under 1 just above the plasmon, is looked for only where the plasmon lies under 5 eV.", "At 633 nm, depending on the polarisation, it reflects 60% across c and 63% along c, a contrast of 3 points.", "Between 0.5 and 5 eV, a small sphere of it in water absorbs with its most prominent peak at 2.86 eV, where its cross-section for each volume is 31 μm² per μm³ and ε is −0.31 + 7.8i for the polarisation that absorbs most. By 5 eV that cross-section has risen further, to 54. The sphere's plasmon needs ε₁ near −3.5 and a small ε₂.", "From 4.14 eV to 4.50 eV, ε₁ is negative for one polarisation and positive for another, and that is the widest of several such stretches. But to count as hyperbolic it has to be larger in size than ε₂ in both, and no such range is 0.05 eV wide. Within that stretch it comes nearest at 4.24 eV, where ε is −0.91 + 11i across c and 1.2 + 11i along c."]}, "run_times": {"this_property": ["r²SCAN single point with independent-particle optics (8 atoms, 500 k-points, 109 bands, k·p interpolation between the k-points): 62 s on 4 vCPUs (AMD EPYC)."]}}